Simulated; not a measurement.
{"formula": "Pb4SeS3", "space_group": "Cmmm", "property": "relaxed structure and formation energy", "method": {"name": "r²SCAN+rVV10", "program": "dft"}, "notes": ["A learned potential took the relaxation's first steps, and DFT finished it. No distortion of lower symmetry was looked for, except any that an order of spins or orbitals brings, so the crystal may be unstable against one.", "The hull is built from a list of measured and predicted phases of these elements, in the same method. Most of those were relaxed by a learned potential and then loosely by DFT, which in a few left the potential's cell as it was.", "Without spin–orbit coupling, which lowers free atoms of Tl, Pb, Bi and Po, the cohesive energy is too high.", "A label such as Pb1 counts that element's sites, in the structure's order.", "The formation energy is relative to fcc Pb, trigonal Se and orthorhombic S₈.", "Without spin–orbit coupling, the gap in r²SCAN+rVV10 of a compound of Pb, Bi or Po can be far wider than the real one, as it is in PbTe and Bi₂Te₃.", "With spin–orbit coupling a gap in r²SCAN+rVV10 is usually too narrow, so it needn't be nearer the real one than the gap without."], "caution": "Some of these results are doubtful; see the notes after them.", "structure": {"cell": {"a": 8.473, "b": 11.985, "c": 4.237}, "sites": [["Pb", "4g", 0.2437, 0, 0], ["Pb", "4j", 0, 0.247, 0.5], ["Se", "2c", 0.5, 0, 0.5], ["S", "2d", 0, 0, 0.5], ["S", "4e", 0.25, 0.25, 0]], "relaxed_in": "r²SCAN+rVV10", "before_relaxation": {"source": "a calculated one from the Alexandria database", "space_group": "Cmmm", "cell": {"a": 8.563, "b": 12.107, "c": 4.279}, "sites": [["Pb", "4g", 0.2435, 0, 0], ["Pb", "4j", 0, 0.2471, 0.5], ["Se", "2c", 0.5, 0, 0.5], ["S", "2d", 0, 0, 0.5], ["S", "4e", 0.25, 0.25, 0]]}}, "values": {"formation_energy_eV_per_atom": -0.665, "energy_above_hull_meV_per_atom": 5, "cohesive_energy_eV_per_atom": 3.71, "band_gap_eV": 0.51, "gap_is_direct": true, "least_direct_gap_eV": 0.51, "density_g_per_cm3": 7.75, "volume_Å3_per_atom": 26.9, "magnetic_order": "none", "formation_energy_with_spin_orbit_eV_per_atom": -0.549, "band_gap_with_spin_orbit_eV": 0.0, "states_at_fermi_level_with_spin_orbit_per_eV_per_atom": null, "dimensions_of_bonding": 3, "is_polar": false, "nearest_neighbours_Å": {"Pb–S": 2.96, "Pb–Se": 3.03}, "neighbours": {"Pb1": "4 S (2 at 2.96 and 2 at 3.00 Å) and 2 Se at 3.03 Å [PbS₄Se₂ octahedron]", "Pb2": "5 S (1 at 2.96 and 4 at 3.00 Å) and 1 Se at 3.03 Å [PbS₅Se octahedron]", "Se": "6 Pb at 3.03 Å", "S1": "6 Pb at 2.96 Å", "S2": "6 Pb at 3.00 Å"}, "lowest_mixture_of_other_formulas": [{"formula": "PbS", "space_group": "Fm-3m", "share_of_atoms": 0.75, "formation_energy_eV_per_atom": -0.671, "structure_is_from": "the Materials Project"}, {"formula": "PbSe", "space_group": "Fm-3m", "share_of_atoms": 0.25, "formation_energy_eV_per_atom": -0.669, "structure_is_from": "the Materials Project"}], "energy_above_that_mixture_meV_per_atom": 5}, "notes_on_the_results": {"notes": ["The values with spin–orbit coupling rest on a further run, with no atom moved. All the others leave it out. In our tests on four compounds of Pb, formation energies lay 0.12 eV per atom below measured enthalpies on average without the coupling, and 0.03 below with it. Its states at the Fermi level have no value with spin–orbit coupling, since the mesh of k-points doesn't resolve so few.", "With a gap as narrow as this crystal's, r²SCAN+rVV10 can put the wrong valley lowest, as it does in Ge.", "Through its 2 Se and 4 S, Pb1 shares edges with 12 Pb, and corners with 6 Pb (Pb–S/Se–Pb 180°). Through its 1 Se and 5 S, Pb2 shares edges with 12 Pb, and corners with 6 Pb (Pb–S/Se–Pb 180°).", "Another structure of this formula, one from the Materials Project in space group R-3m, lies 2 meV per atom below the crystal, which counts as a tie, and has nearly the same volume.", "No moments survive from a start with parallel spins.", "The band gap is direct, at the zone-boundary point k = (0, 1, 0.5). The valence bands are as high at Γ, to within 0.01 eV. Here k is in the reciprocal axes of the conventional cell.", "With spin–orbit coupling any gap is at most 0.02 eV."], "on_the_method": {"known_error": "On compounds with a large volume per atom in our tests, it missed measured formation enthalpies by 0.06 eV per atom and volumes by 1.7% on average. Its competing phases and elements may have used any of our builds. Put on one zero, their energies agreed within 0.13 meV per atom in nine of ten, but about one magnetic run in fifty ended in another state."}}, "run_times": {"relaxation_and_ground_state": ["The learned potential PET-MAD, first guess at the structure, which DFT may not use (8 atoms): 16 s on 4 vCPUs (Intel Xeon).", "r²SCAN+rVV10 single point, 2 runs (8 atoms, 54 k-points): 5 s and 16 s (spin-polarised) on 4 vCPUs (Intel Xeon).", "r²SCAN+rVV10 relaxation, 2 runs (8 atoms, 5 steps): 6 s (96 k-points) and 11 s (225 k-points) on 16 vCPUs (Intel Xeon).", "r²SCAN+rVV10 single point with band energies (8 atoms, 120 k-points, bands at 116 k-points): 16 s on 16 vCPUs (Intel Xeon).", "r²SCAN+rVV10 single point with band energies (8 atoms, 120 k-points, bands at 30 k-points): 17 s on 4 vCPUs (Intel Xeon).", "r²SCAN+rVV10+SOC single point with band energies (8 atoms, 54 k-points, bands at 9 k-points): 9 s on 16 vCPUs (Intel Xeon).", "r²SCAN+rVV10+SOC single point with density of states (8 atoms, 96 k-points, 768-point k-mesh for the density of states): 1.7 min on 16 vCPUs (Intel Xeon).", "Together these used 42 vCPU-minutes."]}}